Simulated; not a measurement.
{"formula": "CuAlOSe", "space_group": "P4/nmm", "property": "surface energy and work function", "of": {"face": "(1 0 1)", "termination": "Se, with CuO at 0.66 Å beneath it as cut"}, "method": {"name": "r²SCAN on a slab", "program": "dft"}, "notes": ["The cut breaks 6.0 Al–O (1.93 Å), 6.0 Cu–Cu (2.49 Å) and 6.0 Cu–Se (2.49 Å) bonds per nm², besides 12.0 Al–Se (3.08 Å) contacts, for the two new faces together.", "The slab is bare and stoichiometric. A learned potential (PET-OMat) chose its cut and starting positions, from which r²SCAN relaxed it, with its middle held.", "The remaining notes are on the crystal's structure and ground state.", "r²SCAN puts Cu's and Ag's filled d levels too high, so such a compound's gap is typically 0.6 to 1.1 eV too narrow, and can close."], "caution": "Some of these results are doubtful; see the notes after them.", "structure": {"origin_choice": 2, "cell": {"a": 3.521, "c": 8.746}, "sites": [["Cu", "2a", 0.75, 0.25, 0], ["Al", "2c", 0.25, 0.25, 0.4087], ["O", "2b", 0.75, 0.25, 0.5], ["Se", "2c", 0.25, 0.25, 0.7985]], "relaxed_in": "r²SCAN", "starting_structure": "a calculated one from the Open Quantum Materials Database", "slab": {"atoms": 32, "thickness_A": 13.1, "surface_cell": {"a": 3.52, "b": 9.43, "gamma": 90.0}}}, "values": {"surface_energy_J_per_m2": null, "work_function_eV": null}, "ground_state": {"method": "r²SCAN", "program": "dft", "energy_above_hull_meV_per_atom": 447, "magnetic_order": "none"}, "notes_on_the_results": {"notes": ["More than 3.5 Å below the face, neighbouring atoms move 1.2 Å against each other as the slab relaxes, so it may no longer be a piece of this crystal. The relaxed slab lies lower in energy than the crystal. So its figures are unreliable, and none is given as a value."], "on_the_method": {"known_error": "None applies, since it gives no value."}}, "run_times": {"this_property": ["The learned potential PET-OMat, first guess at the structure, which DFT may not use (8 atoms): 8 s on 4 vCPUs (Intel Xeon).", "The learned potential PET-OMat, screening and relaxations of candidate slabs, 4 runs (at most 112 atoms): from 2.8 min (1 face) to 14 min (12 faces) on 16 vCPUs (AMD EPYC), summing to 25 min.", "r²SCAN relaxation in a fixed cell, 3 runs (cell with vacuum): from 54 s (32 atoms, 44 k-points, 9 steps) to 3.5 min (56 atoms, 20 k-points, 9 steps) on 16 vCPUs, summing to 6.2 min.", "r²SCAN single point, 2 runs (cell with vacuum): 38 s (32 atoms, 96 k-points) and 83 s (56 atoms, 42 k-points) on 16 vCPUs (AMD EPYC).", "r²SCAN single point, 4 runs: from 45 s (8 atoms, 1,920 k-points) to 6.3 min (40 atoms, 64 k-points, cell with vacuum) on 4 vCPUs, summing to 9.3 min.", "Together these used 9.6 vCPU-hours.", "These runs were for 3 cuts of its faces together."]}}